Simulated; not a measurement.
{"formula": "Bi12SiO20", "space_group": "I23", "property": "the elastic constants, and the bulk, shear and Young's moduli", "method": {"name": "small strains, starting from the crystal as relaxed in vdW-DF2", "program": "VASP 6.6.1", "run_in": "vdW-DF2", "as_run": ["VASP strained the relaxed crystal, in vdW-DF2."], "in_general": "The cell is strained slightly along each independent direction, its atoms are relaxed, and the elastic constants are read from the stresses, in the ground state's own method and magnetic order. The moduli are Hill's means for a dense polycrystal at 0 K. They say how a perfect crystal gives at first, and nothing of when it yields or breaks. Our DFT code, VASP or ABINIT gives the forces and stresses, and our own scripts fit the constants to them. Outside our DFT code they also relax the atoms, and they correct VASP's stress for its cutoff."}, "notes": ["VASP strained the relaxed crystal, in vdW-DF2."], "structure": {"cell": {"a": 10.486}, "sites": [["Bi", "24f", 0.0151, 0.1782, 0.3161], ["Si", "2a", 0, 0, 0], ["O", "8c", 0.1955, 0.1955, 0.1955], ["O", "8c", 0.4075, 0.4075, 0.4075], ["O", "24f", 0.015, 0.3677, 0.7511]], "relaxed_in": "vdW-DF2", "starting_structure": "a measured one from the Crystallography Open Database"}, "values": {"bulk_modulus_in_GPa": 50, "shear_modulus_in_GPa": 25, "Young's_modulus_in_GPa": 65}, "notes_on_the_results": {"notes": ["Elastic constants in GPa (atoms relaxed under strains of about 1%): C₁₁ = 101, C₁₂ = 24.9, C₄₄ = 19.3.", "A polycrystal, by Hill's mean: bulk modulus 50.2 GPa, shear modulus 25.4 GPa, Young's modulus 65.2 GPa, Poisson's ratio 0.28."]}, "run_times": {"this_calculation": ["The learned potential PET-OMat, finite-difference Hessian to precondition DFT's relaxation, 3 runs (33 atoms): 11 to 14 s each on 4 vCPUs (AMD EPYC), summing to 39 s.", "VASP, vdW-DF2 relaxation in a fixed cell for the elastic constants, 3 runs (33 atoms, 32 k-points): from 3.9 min (2 steps) to 42 min (8 steps) on 32 vCPUs, summing to 87 min.", "Together these used 47 vCPU-hours."]}}